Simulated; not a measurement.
{"formula": "Sr3NiPtO6", "space_group": "R-3c", "property": "electric field gradients and quadrupole couplings", "method": {"name": "r²SCAN+U (U = 2.4 eV on Ni)", "program": "our DFT code", "known_error": "In our tests on 74 crystals, none a known magnet or with a U, 83 quadrupole couplings lay typically 10% from the measured ones, but small ones can be far off, and in four salts with nearly degenerate d orbitals Fe's Mössbauer splittings were mostly 1.6 to 3 times too large."}, "notes": ["The gradients are for atoms at rest. Vzz is the tensor's principal value of largest size. A coupling is the size of eQVzz/h, for the isotope's tabulated quadrupole moment Q (Stone, IAEA, INDC(NDS)-0833, 2021).", "Spin–orbit coupling is left out, which can move the gradients at and beside Pt. In our tests it moved some heavy elements' by next to nothing, and Bi's in Bi₂Se₃ by over half.", "The gradient at Ni is less sure than the known error says. In our repeats of gradients over 0.3 × 10²¹ V/m² that passed our other checks, our DFT code's and VASP's sizes differed by over a quarter at 17 of 48 sites of Ni and 12 of 44 of Ir, against 4% of all others.", "The gradients are those of the magnetic state, whose order, uneven filling of the orbitals or slight distortion can give a site a gradient or an asymmetry that the structure's symmetry forbids. Where it makes a site's atoms differ, the largest is given. An NQR line leaves out the hyperfine field of that order, which would split it.", "The remaining notes are on the crystal's structure and ground state.", "In our tests on oxides of divalent Mn or Ni, the gap in r²SCAN with a U was mostly too narrow, by up to 1.8 eV.", "With spin–orbit coupling a gap in r²SCAN+U is usually too narrow, so it needn't be nearer the real one than the gap without.", "r²SCAN+U can choose the wrong magnetic order, or give one to a crystal that really has none."], "caution": "Some of these results are doubtful; see the notes after them.", "values": {"sites": {"Sr": {"Vzz_1e21_V_per_m2": 3.87, "asymmetry": 0.81, "isotope": "87Sr", "quadrupole_coupling_size_MHz": 28.6, "highest_NQR_line_MHz": 4.5}, "Ni": {"Vzz_1e21_V_per_m2": 5.17, "asymmetry": 0.0, "isotope": "61Ni", "quadrupole_coupling_size_MHz": 20.2, "highest_NQR_line_MHz": 10.1}, "Pt": {"Vzz_1e21_V_per_m2": null}, "O": {"Vzz_1e21_V_per_m2": 10.1, "asymmetry": 0.54, "Vzz_axis": "towards a neighbouring Pt", "isotope": "17O", "quadrupole_coupling_size_MHz": 6.26, "highest_NQR_line_MHz": 1.79}}}, "structure": {"cell": {"a": 9.589, "c": 11.201}, "sites": [["Sr", "18e", 0.3649, 0, 0.25], ["Ni", "6a", 0, 0, 0.25], ["Pt", "6b", 0, 0, 0], ["O", "36f", 0.0257, 0.1744, 0.3852]], "relaxed_in": "r²SCAN+U (U = 2.4 eV on Ni)", "starting_structure": "a calculated one from the Materials Project"}, "ground_state": {"method": "r²SCAN+U", "program": "our DFT code", "energy_above_hull_meV_per_atom": 0, "magnetic_order": "ferromagnetic", "kind_of_order_is_decided_in_this_method": false}, "notes_on_the_results": {"notes": ["In 10²¹ V/m², Vzz comes out as +0.25 (asymmetry 0.00) at Pt. That isn't given as a value, since it's what is left of large parts that cancel, on which our codes have disagreed.", "By Löwdin's projections, O's p orbital along the axis of Vzz holds 1.49 electrons, and the two across it 1.75 each on average. These counts move charge from anions to cations, so they compare only between sites with like neighbours, and to about 0.03 electron. In our tests such counts followed large changes of a gradient, but not always those of about 10%.", "Where the asymmetry is near 1, Vzz's sign and axis say little.", "The remaining notes are on the crystal's structure and ground state.", "The magnetic order is undecided, since the lowest states are too close to rank with confidence.", "The gap depends on the order: in r²SCAN+U and on the same k-points, another state, with opposed spins and no net moment, has a gap that is 0.13 eV wider."]}, "run_times": {"this_property": ["Our DFT code, r²SCAN+U single point with electric field gradients (22 atoms, 128 k-points, spin-polarised): 17 s on 16 vCPUs (AMD EPYC).", "Our DFT code, r²SCAN+U single point (22 atoms, 128 k-points, spin-polarised): 19 s on 16 vCPUs (AMD EPYC).", "Together these used 9.6 vCPU-minutes."]}}